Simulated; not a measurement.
{"formula": "ThSe4Br6", "space_group": "P-1", "property": "electric field gradients and quadrupole couplings", "method": {"name": "r²SCAN+rVV10", "program": "dft", "known_error": "In our tests on 74 crystals, 83 quadrupole couplings of various elements lay typically 10% from the measured ones, and within 25% four times in five, though small ones can be far off."}, "notes": ["The gradients are for atoms at rest. Vzz is the tensor's principal value of largest size. A coupling is the size of eQVzz/h, for the isotope's tabulated quadrupole moment Q (Stone, IAEA, INDC(NDS)-0833, 2021). A site's number counts its element's sites in the structure's order.", "Spin–orbit coupling is left out, which can move the gradients at and beside Th. In our tests it moved some heavy elements' by next to nothing, and Bi's in Bi₂Se₃ by over half.", "We haven't compared a gradient at Th with measurement, so the known error doesn't cover it."], "caution": "The crystal's structure or ground state is in some doubt; see the notes after the results.", "structure": {"cell": {"a": 6.835, "b": 7.07, "c": 7.745, "alpha": 93.01, "beta": 99.65, "gamma": 100.27}, "sites": [["Th", "1a", 0, 0, 0], ["Se", "2i", 0.3038, 0.5402, 0.3623], ["Se", "2i", 0.371, 0.2902, 0.5305], ["Br", "2i", 0.0736, 0.8211, 0.6805], ["Br", "2i", 0.197, 0.3595, 0.9199], ["Br", "2i", 0.3718, 0.9339, 0.1929]], "relaxed_in": "r²SCAN+rVV10", "starting_structure": "a calculated one from the Open Quantum Materials Database"}, "values": {"sites": {"Th": {"Vzz_1e21_V_per_m2": -13.0, "asymmetry": 0.54, "isotope": "229Th", "quadrupole_coupling_size_MHz": 977, "highest_NQR_line_MHz": 279}, "Se1": {"Vzz_1e21_V_per_m2": -34.0, "asymmetry": 0.64}, "Se2": {"Vzz_1e21_V_per_m2": -31.6, "asymmetry": 0.72}, "Br1": {"Vzz_1e21_V_per_m2": -10.2, "asymmetry": 0.68, "Vzz_axis": "at 90° to its shortest bond (to Th)", "isotope": "79Br", "quadrupole_coupling_size_MHz": 75.9, "highest_NQR_line_MHz": 40.8}, "Br2": {"Vzz_1e21_V_per_m2": -5.89, "asymmetry": 0.32, "Vzz_axis": "at 88° to its shortest bond (to Th)", "isotope": "79Br", "quadrupole_coupling_size_MHz": 43.9, "highest_NQR_line_MHz": 22.3}, "Br3": {"Vzz_1e21_V_per_m2": 12.0, "asymmetry": 0.4, "Vzz_axis": "at 32° to its shortest bond (to Th)", "isotope": "79Br", "quadrupole_coupling_size_MHz": 89.4, "highest_NQR_line_MHz": 45.8}}}, "ground_state": {"method": "r²SCAN+rVV10", "program": "dft", "energy_above_hull_meV_per_atom": 18, "magnetic_order": "none"}, "notes_on_the_results": {"notes": ["By Löwdin's projections, Br1's p orbital along the axis of Vzz holds 1.86 electrons, and the two across it 1.76 each on average; Br2's p orbital along the axis of Vzz holds 1.84 electrons, and the two across it 1.76 each on average; Br3's p orbital along the axis of Vzz holds 1.71 electrons, and the two across it 1.83 each on average. These counts move charge from anions to cations, so they compare only between sites with like neighbours, and to about 0.03 electron. In our tests an imbalance of under 0.2 electron followed the gradient poorly.", "The remaining notes are on the crystal's structure and ground state.", "In our tests on crystals of molecules, so narrow a gap in r²SCAN+rVV10 was typically 25 to 40% narrower than HSE06's, which may itself be too narrow."]}, "run_times": {"this_property": ["r²SCAN+rVV10 single point with electric field gradients (11 atoms, 120 k-points): 12 s on 16 vCPUs (Intel Xeon).", "r²SCAN+rVV10 single point (11 atoms, 120 k-points): 32 s on 16 vCPUs (Intel Xeon).", "Together these used 12 vCPU-minutes."]}}